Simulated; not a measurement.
{"formula": "Pr3NS3", "space_group": "Pnma", "property": "surface energy and band edges", "of": {"face": "(0 0 1)", "termination": "S, with S at 1.36 Å, Pr at 1.64 Å, Pr at 1.72 Å, Pr at 1.92 Å, NS at 2.60 Å, NS at 3.93 Å, Pr at 4.60 Å, Pr at 4.80 Å, Pr at 4.89 Å, S at 5.16 Å, S at 6.52 Å, S at 6.63 Å, S at 8.00 Å and 2 Pr at 8.31 Å beneath it as cut"}, "method": {"name": "r²SCAN on a slab, with HSE06 for the band edges that are marked so", "program": "our DFT code", "known_error": "In our tests on ten faces, ionisation energies were on average 0.4 eV off in HSE06 and 0.8 in r²SCAN, and up to 1.1 and 1.7 too low (MgO), and seven faces' affinities 0.3 and 0.4 eV off on average, and up to 0.9 and 1.2; the surface energy is untested."}, "notes": ["The band edges are the crystal's own, and leave out the face's states in the gap.", "The cut parts a slightly buckled plane of atoms, and a face that ends in the whole plane can have very different values.", "The cut breaks 11.9 Pr–S (3.11 Å) bonds per nm², besides 4.0 Pr–S (3.87 Å) contacts, for the two new faces together.", "The band edges leave out the 4f levels of Pr, which may really lie in the gap and set the ionisation energy or the affinity.", "The slab is bare and stoichiometric. A learned potential (PET-OMat) chose its cut and starting positions, from which r²SCAN relaxed it, with its middle held. A reconstruction may have been missed.", "The remaining notes are on the crystal's structure and ground state.", "Pr is calculated as trivalent, with its 4f electrons held in the core, so their moment and levels are left out. Its PAW file is pslibrary's, regenerated with an added f projector that was set by agreement with VASP.", "The gap in r²SCAN is typically 20 to 30% too narrow, by our tests."], "values": {"surface_energy_J_per_m2": 0.51, "ionisation_energy_eV": 5.6, "electron_affinity_eV": 4.11, "ionisation_energy_hse06_eV": 5.95, "electron_affinity_hse06_eV": 3.97, "gap_at_face_eV": 1.37, "filled_surface_states_above_valence_top_eV": 0.12, "tensile_surface_stress_averaged_over_directions_N_per_m": -0.2, "outer_atoms_move_out_from_slab_middle_A": {"S": -0.13}}, "structure": {"cell": {"a": 12.35, "b": 4.074, "c": 13.266}, "sites": [["Pr", "4c", 0.0417, 0.25, 0.1489], ["Pr", "4c", 0.0823, 0.25, 0.6276], ["Pr", "4c", 0.2215, 0.25, 0.8664], ["N", "4c", 0.0456, 0.25, 0.7979], ["S", "4c", 0.0825, 0.25, 0.3931], ["S", "4c", 0.2705, 0.25, 0.1974], ["S", "4c", 0.3615, 0.25, 0.4958]], "relaxed_in": "r²SCAN", "starting_structure": "a calculated one from the Materials Project", "slab": {"atoms": 56, "thickness_A": 26.5, "surface_cell": {"a": 4.07, "b": 12.35, "gamma": 90.0}}}, "ground_state": {"method": "r²SCAN", "program": "our DFT code", "energy_above_hull_meV_per_atom": 0, "magnetic_order_without_4f_moments": "none"}, "run_times": {"this_property": ["The learned potential PET-OMat, first guess at the structure, which DFT may not use (28 atoms): 8 s on 4 vCPUs (Intel Xeon).", "The learned potential PET-OMat, screening and relaxations of candidate slabs, 3 runs (at most 128 atoms): from 41 s (1 face) to 10 min (15 faces) on 16 vCPUs (AMD EPYC), summing to 13 min.", "Our DFT code, r²SCAN relaxation in a fixed cell, 6 runs (cell with vacuum): from 15 s (28 atoms, 8 k-points, 4 steps) to 89 s (56 atoms, 8 k-points, 6 steps) on 16 vCPUs, summing to 4.8 min.", "Our DFT code, r²SCAN single point, 7 runs (28 atoms): from 19 s (3 k-points, cell with vacuum) to 57 s (10 k-points, cell with vacuum) on 4 vCPUs (Intel Xeon), summing to 4.1 min.", "Our DFT code, r²SCAN single point, 5 runs (cell with vacuum): from 15 s (56 atoms, 3 k-points) to 32 s (84 atoms, 10 k-points) on 16 vCPUs, summing to 2.2 min.", "Our DFT code, r²SCAN single point with band energies, 3 runs (10 k-points, cell with vacuum): from 42 s to 2.4 min (both of those: 56 atoms, bands at 21 k-points) on 16 vCPUs, summing to 4.5 min.", "Our DFT code, r²SCAN single point with band energies, 2 runs (28 atoms, bands at 1 k-point): 23 s (12 k-points) and 28 s (24 k-points) on 4 vCPUs (Intel Xeon).", "Our DFT code, HSE06 single point with band energies (28 atoms, 24 k-points, bands at 1 k-point): 5.3 min on 32 vCPUs (Intel Xeon).", "Our DFT code, HSE06 single point, 3 runs (3 k-points, cell with vacuum): from 3.1 min (28 atoms) to 46 min (56 atoms) on 16 vCPUs (Intel Xeon), summing to 54 min.", "Together these used 24 vCPU-hours.", "These runs were for 3 cuts of its faces together."]}}